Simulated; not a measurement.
{"formula": "SbSBr", "space_group": "Pnma", "property": "infrared spectrum", "method": {"name": "r²SCAN+rVV10, from the harmonic vibrations at Γ and the Born charges, with the response to a field in r²SCAN", "program": "dft", "known_error": "In our tests of r²SCAN on 200 measured infrared and Raman lines of 41 crystals, half of the frequencies were within 1.6% and nine in ten within 7%, soft ones worst, but no intensity was compared with a measurement."}, "notes": ["By symmetry, the optical modes are 6Ag + 3B1g + 6B2g + 3B3g, seen in Raman spectra alone; 5B1u + 2B2u + 5B3u, seen in infrared spectra alone; and 3Au, seen in neither.", "Only a few kinds of bond are examined in naming a mode's motion, so it may also stretch others.", "The lines are at their harmonic, transverse frequencies. Stability away from Γ wasn't calculated. Intensities are areas, averaged over directions and for a mole of the formula as it's written. A relative one has the largest as 100, and is null where symmetry forbids the line. Brackets give the direction of the field that is absorbed. Only the main shares of the kinetic energy are given.", "The values leave out spin–orbit coupling.", "The remaining notes are on the crystal's structure and ground state.", "The gap in r²SCAN+rVV10 is typically 20 to 30% too narrow, by our tests."], "values": {"infrared_active_lines": 12, "strongest_line_cm-1": 34, "its_intensity_km_per_mol": 486, "total_intensity_km_per_mol": 1108, "highest_polar_longitudinal_frequency_cm-1": 333, "lines": [{"frequency_cm-1": 24, "symmetry": "Au", "relative_intensity": null, "raman_active": false, "kinetic_energy": "Sb 93%"}, {"frequency_cm-1": 34, "symmetry": "B2u (∥ b)", "relative_intensity": 100, "raman_active": false, "kinetic_energy": "Br 54%, Sb 44%"}, {"frequency_cm-1": 42, "symmetry": "B1g", "relative_intensity": null, "raman_active": true, "kinetic_energy": "Sb 99%"}, {"frequency_cm-1": 45, "symmetry": "B3u (∥ a)", "relative_intensity": 0, "raman_active": false, "kinetic_energy": "Sb 45%, Br 44%"}, {"frequency_cm-1": 47, "symmetry": "Ag", "relative_intensity": null, "raman_active": true, "kinetic_energy": "Br 53%, Sb 41%"}, {"frequency_cm-1": 50, "symmetry": "B3g", "relative_intensity": null, "raman_active": true, "kinetic_energy": "Sb 99%"}, {"frequency_cm-1": 59, "symmetry": "B2g", "relative_intensity": null, "raman_active": true, "kinetic_energy": "Br 61%, Sb 33%"}, {"frequency_cm-1": 60, "symmetry": "B1u (∥ c)", "relative_intensity": 5, "raman_active": false, "kinetic_energy": "Sb 73%"}, {"frequency_cm-1": 61, "symmetry": "Au", "relative_intensity": null, "raman_active": false, "kinetic_energy": "Br 91%"}, {"frequency_cm-1": 78, "symmetry": "B1u (∥ c)", "relative_intensity": 0, "raman_active": false, "kinetic_energy": "Br 93%"}, {"frequency_cm-1": 79, "symmetry": "B2g", "relative_intensity": null, "raman_active": true, "kinetic_energy": "Br 73%, Sb 26%"}, {"frequency_cm-1": 84, "symmetry": "Ag", "relative_intensity": null, "raman_active": true, "kinetic_energy": "Br 69%, Sb 30%"}, {"frequency_cm-1": 89, "symmetry": "B1g", "relative_intensity": null, "raman_active": true, "kinetic_energy": "Br 98%"}, {"frequency_cm-1": 93, "symmetry": "B3u (∥ a)", "relative_intensity": 3, "raman_active": false, "kinetic_energy": "Br 61%, Sb 33%"}, {"frequency_cm-1": 94, "symmetry": "B3g", "relative_intensity": null, "raman_active": true, "kinetic_energy": "Br 99%"}, {"frequency_cm-1": 121, "symmetry": "Ag", "relative_intensity": null, "raman_active": true, "kinetic_energy": "Sb 52%, Br 42%"}, {"frequency_cm-1": 131, "symmetry": "B1u (∥ c)", "relative_intensity": 20, "raman_active": false, "kinetic_energy": "Br 57%, Sb 34%"}, {"frequency_cm-1": 135, "symmetry": "B2g", "relative_intensity": null, "raman_active": true, "kinetic_energy": "Sb 68%, Br 25%"}, {"frequency_cm-1": 135, "symmetry": "B3u (∥ a)", "relative_intensity": 3, "raman_active": false, "kinetic_energy": "Br 61%, Sb 32%"}, {"frequency_cm-1": 147, "symmetry": "Ag", "relative_intensity": null, "raman_active": true, "kinetic_energy": "Sb 57%, Br 35%"}, {"frequency_cm-1": 170, "symmetry": "B2g", "relative_intensity": null, "raman_active": true, "kinetic_energy": "Sb 50%, Br 41%"}, {"frequency_cm-1": 196, "symmetry": "Au", "relative_intensity": null, "raman_active": false, "kinetic_energy": "S 88%", "motion": "stretches Sb–S"}, {"frequency_cm-1": 197, "symmetry": "B2u (∥ b)", "relative_intensity": 51, "raman_active": false, "kinetic_energy": "S 84%", "motion": "stretches Sb–S"}, {"frequency_cm-1": 230, "symmetry": "B1g", "relative_intensity": null, "raman_active": true, "kinetic_energy": "S 99%", "motion": "stretches Sb–S"}, {"frequency_cm-1": 232, "symmetry": "B3g", "relative_intensity": null, "raman_active": true, "kinetic_energy": "S 99%", "motion": "stretches Sb–S"}, {"frequency_cm-1": 256, "symmetry": "Ag", "relative_intensity": null, "raman_active": true, "kinetic_energy": "S 88%", "motion": "stretches Sb–S"}, {"frequency_cm-1": 262, "symmetry": "B1u (∥ c)", "relative_intensity": 19, "raman_active": false, "kinetic_energy": "S 83%, Sb 17%", "motion": "stretches Sb–S"}, {"frequency_cm-1": 264, "symmetry": "B2g", "relative_intensity": null, "raman_active": true, "kinetic_energy": "S 84%", "motion": "stretches Sb–S"}, {"frequency_cm-1": 271, "symmetry": "B3u (∥ a)", "relative_intensity": 3, "raman_active": false, "kinetic_energy": "S 81%, Sb 19%", "motion": "stretches Sb–S"}, {"frequency_cm-1": 321, "symmetry": "B1u (∥ c)", "relative_intensity": 13, "raman_active": false, "kinetic_energy": "S 79%, Sb 19%", "motion": "stretches Sb–S"}, {"frequency_cm-1": 322, "symmetry": "Ag", "relative_intensity": null, "raman_active": true, "kinetic_energy": "S 92%", "motion": "stretches Sb–S"}, {"frequency_cm-1": 325, "symmetry": "B3u (∥ a)", "relative_intensity": 9, "raman_active": false, "kinetic_energy": "S 81%, Sb 19%", "motion": "stretches Sb–S"}, {"frequency_cm-1": 326, "symmetry": "B2g", "relative_intensity": null, "raman_active": true, "kinetic_energy": "S 91%", "motion": "stretches Sb–S"}]}, "structure": {"cell": {"a": 8.332, "b": 3.948, "c": 9.774}, "sites": [["Sb", "4c", 0.1199, 0.25, 0.1331], ["S", "4c", 0.339, 0.25, 0.4531], ["Br", "4c", 0.0129, 0.25, 0.6762]], "relaxed_in": "r²SCAN+rVV10", "starting_structure": "a measured one from the Crystallography Open Database"}, "ground_state": {"method": "r²SCAN+rVV10", "program": "dft", "energy_above_hull_meV_per_atom": 0, "magnetic_order": "none"}, "notes_on_the_results": {"notes": ["The Born charges, as means over directions and each element's atoms, are 4.05 for Sb, −1.96 for S and −2.09 for Br. A line's dipole needn't follow from the mean Born charges, since their principal values run from 2.07 to 6.25 for Sb, from −3.18 to −0.76 for S and from −3.06 to −0.77 for Br."]}, "run_times": {"this_property": ["r²SCAN+rVV10 finite-difference Γ-point phonons with their ground state (12 atoms, 60 k-points): 52 s on 16 vCPUs (AMD EPYC).", "r²SCAN DFPT permittivity and Born charges with their ground state (12 atoms, 60 k-points, further k-points of its own for the field's response): 17 s on 16 vCPUs (Intel Xeon).", "Together these used 18 vCPU-minutes."]}}